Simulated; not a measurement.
{"formula": "Ti5Tc4Cu", "space_group": "P4/mmm", "property": "orbital make-up of the electronic states", "method": {"name": "r²SCAN, with Löwdin's projections of the states", "program": "our DFT code", "known_error": "In our tests on 61 crystals, our DFT code and VASP agreed within 0.05 eV on a centre and 1 point on a share nine times in ten, but another choice of orbitals often changes a share by 10 to 60% of itself, and typically moves a centre by 0.1 eV, or by 0.3 for an early metal's d and 0.7 for a metal's p."}, "notes": ["Our DFT code projects the states on free atoms' orbitals, made orthogonal by Löwdin's method, and our own script averages over energy, so counts and shares are approximate.", "A shell's centre is the mean energy of the middle 80% of its filled states, over all its element's atoms, and its marks are the means around their 10% and 90% points. Its count includes its share of the bonds, so a formally empty shell has one too.", "Energies are from the Fermi level, and states are counted down to −12 eV, or −17 for Ti 3d. A shell may have gaps between its marks, so its centre is a mean and needn't be a level. Weight in a distant band can pull a mark far out, and the centre too.", "Densities of states are of both spins, and are converged to about 5%, except beside narrow peaks and in dips. Those at the Fermi level are averaged over about 0.1 eV, so beside a steep edge they take in its tail.", "The rest of the states lies in shells that aren't named, such as most elements' outer s, or in no orbital, as between the atoms. Most metals' empty p shells aren't projected on, so their neighbours' counts and shares take in part of that weight."], "structure": {"cell": {"a": 3.11, "c": 15.22}, "sites": [["Ti", "1a", 0, 0, 0], ["Ti", "2g", 0, 0, 0.201], ["Ti", "2g", 0, 0, 0.397], ["Tc", "2h", 0.5, 0.5, 0.1019], ["Tc", "2h", 0.5, 0.5, 0.3067], ["Cu", "1d", 0.5, 0.5, 0.5]], "relaxed_in": "r²SCAN", "starting_structure": "a calculated one from the Open Quantum Materials Database"}, "values": {"filled_shells": {"Ti 3d": {"electrons_per_atom": 2.9, "centre_eV": -1.89, "lower_mark_eV": -3.8, "upper_mark_eV": -0.4}, "Tc 4d": {"electrons_per_atom": 6.3, "centre_eV": -2.05, "lower_mark_eV": -3.7, "upper_mark_eV": -0.6}, "Cu 3d": {"electrons_per_atom": 9.6, "centre_eV": -3.61, "lower_mark_eV": -4.2, "upper_mark_eV": -2.5}}, "states_at_the_fermi_level_per_eV_per_atom": 0.83, "mean_states_per_eV_per_atom_in_ranges_from_the_fermi_level": {"−1.5 to 0 eV": 1.13, "−0.3 to 0 eV": 0.76, "0 to 0.3 eV": 0.82, "0 to 1.5 eV": 0.52}, "shares_at_the_fermi_level_percent": {"Ti 3d": 41, "Tc 4d": 38, "Cu 3d": 2, "the rest": 18}, "states_at_the_fermi_level_per_eV_per_atom_of_its_element": {"Ti 3d": 0.68, "Tc 4d": 0.79, "Cu 3d": 0.19}}, "ground_state": {"method": "r²SCAN", "program": "our DFT code", "energy_above_hull_meV_per_atom": 17, "magnetic_order": "none"}, "notes_on_the_results": {"notes": ["Within 1.5 eV of the Fermi level the density of states, per eV and atom and averaged over about 0.1 eV, is highest (1.40) at −0.80 eV. Within 1.5 eV of the Fermi level it is lowest (0.23) at +0.80 eV."]}, "run_times": {"this_property": ["Our DFT code, r²SCAN single point with density of states (10 atoms, 363 k-points, 2,205-point k-mesh for the density of states): 34 s on 16 vCPUs (Intel Xeon)."]}}